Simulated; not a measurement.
{"reaction": "WCl5(py) → WCl5 + pyridine", "what": "Loss of py from pentachloro(pyridine)tungsten as a neutral molecule, in the gas", "ligands": {"py": "pyridine"}, "about": "Each species is calculated as one uncharged molecule in vacuum, in its lowest form found, whatever its form in a real solid, liquid or vapour. Molecules are chosen to fill series, and some have never been made.", "series": ["Loss of py from MCl5(py) as a neutral molecule, in the gas", "Loss of L from WCl5L as a neutral molecule, in the gas"], "method": {"program": "The DFT code, in Gaussian basis sets, with all electrons and scalar relativity (X2C).", "structures": "Shapes, conformers and spins were searched with the learned potential OrbMol-v2. The lowest few of each spin were then relaxed in PBE0-D3(BJ), which also gave the harmonic vibrations. That used x2c-TZVPPall on C and H, and the energies' basis on other atoms.", "energies": "Single points on those structures, each with a search for lower electronic states, in x2c-TZVPPall (quadruple zeta from K on) with added diffuse functions, and with no counterpoise correction. Open shells are unrestricted, and so is a singlet where that lowers it. Each species has the spin that is lowest in ωB97M-V, which is the main method. ωB97M(2) is a double hybrid. Its second-order term can fail badly for a partly filled d shell, above all in the first row.", "CCSD(T)": "On restricted Hartree–Fock orbitals, in x2c-TZVPPall, plus MP2's change on going to x2c-QZVPPall with added diffuse functions. Hf to Hg instead have cc-pwCVTZ-PP and cc-pwCVQZ-PP, with core potentials. The valence is correlated, with any shells just under it, and the rest is frozen. It isn't extrapolated to a complete basis.", "thermal_terms": "An ideal gas at 1 bar, of rigid rotors with PBE0-D3(BJ)'s unscaled harmonic vibrations. The entropy of modes under about 100 cm⁻¹ is damped by Grimme's formula. Only one conformer counts, so entropies and free energies of floppy molecules are rough. All the methods share these terms, and the spin–orbit shift.", "charges_and_bond_orders": "Intrinsic charges and spin populations come from the DFT code's own form of intrinsic atomic orbitals, and bond orders are Wiberg–Mayer indices in similar orbitals.", "spin_orbit_coupling": "Its shift is that of self-consistent two-component PBE0, in a triple-zeta basis with spin–orbit core potentials on heavy atoms. A light degenerate radical has its first-order lowering instead, and a free F, Cl or Br atom has its hydride's shift plus that lowering (an atom's from the DFT code's built-in PBE atom)."}, "check_against_measurements": "On 25 measured binding enthalpies of neutral ligands (mostly CO on transition metals, and amines and ethers on group 13), ωB97M-V is off by a mean of 13 kJ/mol (12%), and misses the marks that were set beforehand. Its changes between like molecules are 52% off, and 23 of the 27 clear ones have the right sign. The other methods' mean errors are PBE0-D3(BJ) 14% (a miss), r²SCAN-D4 17% (a miss), ωB97M(2) 27% (a miss), CCSD(T) 9.9% on 18. CCSD(T)'s leaves out 2 cases with a free Cu atom or opposed spins, withheld by a rule made after this check showed that such values can be far off.", "check_of_the_search": "Of 139 random reactions that were searched again, with 2.5 times the effort and other random starts, 0 of 263 species and 2 of 32 saddles came out over 4 kJ/mol lower. The largest fall in a barrier was 41 kJ/mol (13%). The reaction enthalpies moved by a mean of 0.1 kJ/mol (0.04%). That leaves out 1 whose repeat hadn't ended.", "doubts": ["WCl5 has a degenerate ground state, whose spin–orbit lowering (about 13 kJ/mol to first order) is treated only roughly, and may be missed in part or wholly. Every method shares that error."], "products_less_reactants": {"enthalpy_at_298_K_kJ_per_mol": {"ωB97M-V": 122.6, "PBE0-D3(BJ)": 121.0, "r²SCAN-D4": 118.5, "ωB97M(2)": 131.1, "CCSD(T)": 127.2}, "agreement": "The 5 values agree on its sign. They span 13 kJ/mol, or 10% of ωB97M-V's.", "its_parts_kJ_per_mol": {"ωB97M-V electronic energy": 133.4, "spin–orbit shift": -3.0, "PBE0-D3(BJ) zero-point energy": -7.4, "heating to 298 K": -0.3}, "PBE0-D3(BJ)_entropy_at_298_K_J_per_mol_K": 172, "ωB97M-V_Gibbs_energy_at_1_bar_kJ_per_mol": {"298 K": 71, "500 K": 36, "700 K": 1}, "D3(BJ)_dispersion's_part_of_PBE0's_value_kJ_per_mol": 26.7}, "the_broken_bond_in_PBE0-D3(BJ)": {"ligand": "py", "distances_Å": {"W–N": 2.268}, "bond_order": 0.38, "relaxed_force_constant_N_per_m": 125, "ligand's_intrinsic_charge_e": 0.24, "ligand's_Bader_charge_e": 0.14, "electronic_energy_to_part_the_unrelaxed_fragments_kJ_per_mol": 184, "their_relaxation_afterwards_kJ_per_mol": {"the rest": -50, "the ligand": -2}}, "ceilings_on_the_rate": {"method": "A rough ceiling, as no path was searched: the equilibrium constant, times the rate at which the two products would rejoin if every collision of hard spheres 5 Å across did so, and at most kT/h. A barrier to rejoining, a change of spin or the need to line up makes the real rate lower, perhaps by powers of ten. It's the forward rate alone, in the high-pressure limit, so a small molecule at a reactor's pressure can be far slower, and a surface far faster. The rates aren't checked against measurements, and an error of 10 kJ/mol changes one 8-fold at 300 °C. The methods share their entropies, whose error can be tenfold too, and isn't in the spread.", "200 °C": {"log10_of_the_rate_per_s": {"ωB97M-V": 5.2, "PBE0-D3(BJ)": 5.4, "r²SCAN-D4": 5.7, "ωB97M(2)": 4.3, "CCSD(T)": 4.7}, "spread_across_methods_in_powers_of_ten": 1.4, "in_ωB97M-V": {"set_by": "the products' parting", "ΔH_kJ_per_mol": 120, "log10_of_the_prefactor_of_exp(−ΔH/RT)_per_s": 18.5}}, "300 °C": {"log10_of_the_rate_per_s": {"ωB97M-V": 7.5, "PBE0-D3(BJ)": 7.7, "r²SCAN-D4": 7.9, "ωB97M(2)": 6.7, "CCSD(T)": 7.1}, "spread_across_methods_in_powers_of_ten": 1.2, "in_ωB97M-V": {"set_by": "the products' parting", "ΔH_kJ_per_mol": 119, "log10_of_the_prefactor_of_exp(−ΔH/RT)_per_s": 18.3}}, "400 °C": {"log10_of_the_rate_per_s": {"ωB97M-V": 9.1, "PBE0-D3(BJ)": 9.3, "r²SCAN-D4": 9.5, "ωB97M(2)": 8.5, "CCSD(T)": 8.8}, "spread_across_methods_in_powers_of_ten": 1.0, "in_ωB97M-V": {"set_by": "the products' parting", "ΔH_kJ_per_mol": 117, "log10_of_the_prefactor_of_exp(−ΔH/RT)_per_s": 18.2}}}, "species": [{"species": "WCl5(py)", "name": "pentachloro(pyridine)tungsten", "formula": "C5H5Cl5NW", "spin": "doublet", "⟨S²⟩_in_ωB97M-V": 0.755, "starts_relaxed": {"by the learned potential": 40, "by DFT, until clearly higher": 1}, "in_PBE0-D3(BJ)": {"bonds_to_the_centre": [{"ligand": "Cl", "count": 2, "distances_Å": {"W–Cl": 2.28}, "bond_order": 0.94, "relaxed_force_constant_N_per_m": 223, "ligand's_intrinsic_charge_e": -0.27}, {"ligand": "Cl", "count": 2, "distances_Å": {"W–Cl": 2.325}, "bond_order": 0.81, "relaxed_force_constant_N_per_m": 196, "ligand's_intrinsic_charge_e": -0.36}, {"ligand": "Cl", "count": 1, "distances_Å": {"W–Cl": 2.262}, "bond_order": 0.99, "relaxed_force_constant_N_per_m": 261, "ligand's_intrinsic_charge_e": -0.26}, {"ligand": "py", "count": 1, "distances_Å": {"W–N": 2.268}, "bond_order": 0.38, "relaxed_force_constant_N_per_m": 125, "ligand's_intrinsic_charge_e": 0.24}], "angles_degrees": {"Cl–W–Cl": [90, 91, 98, 99, 163, 178], "Cl–W–N": [82, 89, 180]}, "centre's_charge_e": {"intrinsic": 1.28, "Bader": 2.4}, "centre's_intrinsic_spin_population": 0.87, "dipole_moment_D": 7.51, "highest_filled_level_eV": -6.45, "orbital_gap_eV": 2.42, "zero_point_energy_kJ_per_mol": 258.6, "entropy_at_298_K_J_per_mol_K": 516, "strongest_harmonic_infrared_bands_[cm⁻¹,km/mol]": [[347, 135], [371, 207], [398, 41], [711, 48], [1682, 38]], "atoms_Å": "W 0.000 0.000 0.000; Cl 1.943 -1.133 -0.370; Cl -2.200 0.522 0.287; Cl -0.208 0.366 -2.287; Cl 0.868 2.069 0.287; Cl 0.185 -0.431 2.278; C -0.495 -3.086 0.496; C -1.005 -4.361 0.353; C -1.941 -4.602 -0.638; C -2.333 -3.551 -1.450; C -1.781 -2.304 -1.245; N -0.875 -2.072 -0.288; H 0.235 -2.853 1.258; H -0.666 -5.145 1.015; H -2.358 -5.591 -0.775; H -3.060 -3.685 -2.239; H -2.055 -1.457 -1.856"}}, {"species": "WCl5", "name": "tungsten pentachloride", "formula": "Cl5W", "spin": "doublet", "⟨S²⟩_in_ωB97M-V": 0.755, "starts_relaxed": {"by the learned potential": 16, "by DFT, until clearly higher": 6}, "in_PBE0-D3(BJ)": {"bonds_to_the_centre": [{"ligand": "Cl", "count": 2, "distances_Å": {"W–Cl": 2.3}, "bond_order": 0.88, "relaxed_force_constant_N_per_m": 226, "ligand's_intrinsic_charge_e": -0.32}, {"ligand": "Cl", "count": 2, "distances_Å": {"W–Cl": 2.233}, "bond_order": 1.04, "relaxed_force_constant_N_per_m": 250, "ligand's_intrinsic_charge_e": -0.21}, {"ligand": "Cl", "count": 1, "distances_Å": {"W–Cl": 2.219}, "bond_order": 1.07, "relaxed_force_constant_N_per_m": 264, "ligand's_intrinsic_charge_e": -0.18}], "angles_degrees": {"Cl–W–Cl": [89, 91, 116, 122, 177]}, "centre's_charge_e": {"intrinsic": 1.24, "Bader": 2.3}, "centre's_intrinsic_spin_population": 0.86, "dipole_moment_D": 0.67, "highest_filled_level_eV": -6.97, "orbital_gap_eV": 2.32, "zero_point_energy_kJ_per_mol": 17.0, "entropy_at_298_K_J_per_mol_K": 407, "strongest_harmonic_infrared_bands_[cm⁻¹,km/mol]": [[120, 22], [369, 156], [397, 149], [417, 9], [426, 81]], "atoms_Å": "W 0.000 0.000 0.000; Cl 0.737 0.326 -2.154; Cl -2.106 0.159 -0.725; Cl -0.787 -0.233 2.148; Cl 1.057 -1.947 0.122; Cl 0.979 1.917 0.596"}}, {"species": "pyridine", "name": "pyridine", "formula": "C5H5N", "smiles": "c1ccncc1", "spin": "singlet"}], "run_times": ["search over shapes, conformers and spins, with the learned potential OrbMol-v2, 3 runs (6 to 17 atoms): 12 to 102 s each on 4 vCPUs (AMD EPYC).", "PBE0-D3(BJ) relaxations and vibrations, in the DFT code (17 atoms): 955 s on 16 vCPUs (AMD EPYC).", "single points in four functionals, with PBE0's charges and bond orders, in the DFT code (17 atoms): 311 s on 16 vCPUs (AMD EPYC).", "PBE0-D3(BJ) relaxations and vibrations, in the DFT code, 2 runs (6 to 11 atoms): 23 to 1,772 s each on 4 vCPUs (AMD EPYC).", "single points in four functionals, with PBE0's charges and bond orders, in the DFT code, 2 runs (6 to 11 atoms): 44 to 186 s each on 4 vCPUs (AMD EPYC).", "PBE0 single points without and with spin–orbit coupling, in the DFT code (17 atoms): 189 s on 8 vCPUs (AMD EPYC).", "CCSD(T) in a triple-zeta basis, and MP2 in a quadruple-zeta one, in the DFT code (17 atoms): 248 s on one H200.", "PBE0 single points without and with spin–orbit coupling, in the DFT code, 2 runs (6 to 11 atoms): 5 to 89 s each on 4 vCPUs (AMD EPYC).", "CCSD(T) in a triple-zeta basis, and MP2 in a quadruple-zeta one, in the DFT code, 2 runs (6 to 11 atoms): 17 to 639 s each on 16 vCPUs (AMD EPYC).", "PBE0-D3(BJ) single points of the two unrelaxed fragments, in the DFT code (6 atoms): 41 s on 8 vCPUs (AMD EPYC)."]}